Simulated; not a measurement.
{"material": "amorphous Ge₃₁Ga₁₁Se₅₈", "nominal_atomic_percent": {"Ga": 11.0, "Ge": 31.0, "Se": 58.0}, "how_its_cells_were_made": "A learned potential (a NEP) cooled 6 melts of about 100 atoms (starting temperature 1200 K) at 0.7 K/ps, under 0.3 GPa, and another, PET-MAD, annealed them. VASP, in r²SCAN+rVV10 without spin, then relaxed each glass's atoms and volume at 0 K. The melts were cooled under a load, which was chosen to bring six trial glasses near their measured densities. So fast a quench leaves more disorder than a real glass has, and the composition may really crystallise or unmix.", "cell": "Number 6 of 6. One cell's values scatter about the glass's.", "atoms_in_the_cell": {"Ga": 12, "Ge": 32, "Se": 60}, "structure": {"method": "A learned potential's quench, last relaxed in r²SCAN+rVV10 by our DFT code.", "cubic_cell_side_angstrom": 14.252, "positions_angstrom": {"Ga": [[3.3, 10.19, 7.41], [7.07, 10.14, 2.41], [3.82, 5.41, 10.96], [14.18, 13.69, 1.44], [2.82, 9.1, 12.14], [4.71, 2.08, 11.65], [4.77, 12.19, 10.54], [12.17, 1.78, 2.05], [11.33, 9.79, 1.94], [11.65, 7.84, 4.55], [11.09, 2.53, 5.49], [8.1, 1.64, 3.64]], "Ge": [[10.47, 9.83, 11.84], [11.25, 13.03, 14.23], [1.07, 7.09, 5.86], [3.67, 5.47, 3.66], [0.72, 6.09, 13.13], [10.84, 4.66, 0.11], [8.94, 5.46, 10.6], [9.84, 10.45, 5.14], [13.49, 10.66, 6.91], [13.89, 4.7, 3.48], [8.47, 1.11, 7.1], [8.28, 1.74, 11.74], [4.91, 13.95, 14.17], [5.46, 2.74, 4.93], [11.19, 8.6, 8.25], [4.63, 11.72, 4.54], [1.54, 12.19, 4.36], [3.94, 5.09, 7.26], [10.99, 2.74, 8.79], [13.0, 0.07, 7.95], [6.29, 10.44, 5.8], [12.1, 6.69, 11.19], [7.83, 2.31, 14.15], [4.98, 10.5, 13.87], [12.53, 5.99, 1.57], [1.32, 11.05, 9.79], [4.0, 6.4, 0.15], [9.27, 11.59, 8.72], [8.7, 10.75, 13.85], [13.47, 3.4, 8.63], [8.31, 13.46, 11.43], [13.94, 1.96, 13.37]], "Se": [[5.38, 2.27, 14.08], [4.9, 6.28, 9.05], [4.78, 6.45, 5.5], [1.63, 6.62, 3.37], [3.79, 14.01, 11.91], [14.05, 12.86, 5.72], [5.03, 9.87, 11.34], [3.32, 13.63, 4.99], [11.21, 3.57, 3.32], [4.95, 2.93, 7.24], [5.32, 6.04, 2.03], [8.45, 4.52, 0.55], [9.26, 11.18, 2.04], [13.99, 1.3, 9.79], [6.93, 9.03, 0.23], [13.64, 7.6, 0.12], [3.42, 3.12, 3.71], [12.79, 9.8, 3.83], [10.1, 3.22, 11.08], [3.14, 8.69, 0.28], [9.45, 3.56, 7.04], [10.2, 6.48, 12.67], [1.68, 9.0, 8.64], [13.6, 13.7, 13.3], [6.22, 0.55, 4.66], [2.18, 4.82, 0.22], [1.43, 11.96, 1.99], [2.76, 10.1, 4.93], [13.43, 11.78, 9.22], [9.83, 0.53, 5.02], [0.37, 1.87, 1.66], [8.56, 0.72, 1.47], [8.05, 11.85, 6.35], [11.44, 2.27, 13.97], [1.84, 7.07, 11.24], [12.98, 6.02, 5.43], [2.82, 3.28, 10.93], [6.62, 2.55, 10.32], [6.88, 12.89, 9.57], [1.42, 11.01, 12.13], [7.36, 3.88, 4.08], [10.43, 0.42, 8.7], [12.2, 10.69, 14.16], [10.61, 7.38, 2.3], [13.29, 2.24, 6.33], [9.82, 8.05, 6.13], [7.12, 12.73, 13.4], [6.9, 8.75, 4.27], [1.61, 4.96, 7.05], [5.48, 9.33, 7.67], [5.47, 11.91, 2.36], [9.1, 9.23, 9.49], [3.09, 12.36, 8.67], [5.44, 6.08, 12.6], [13.47, 4.79, 11.81], [12.81, 8.88, 10.97], [10.49, 12.38, 11.33], [11.01, 6.06, 9.15], [11.18, 11.54, 6.9], [12.01, 13.68, 2.52]]}}, "density": {"method": "The volume that VASP's r²SCAN+rVV10 gave after the learned potential's quench.", "known_error": "It was about 4% under the measured density in 32 chalcogenide glasses and films.", "g_per_cm3": 4.53}, "thermal_conductivity": {"method": "Calculated by the harmonic theory of Allen and Feldman, in r²SCAN+rVV10 without spin, by our plane-wave PAW DFT code. That relaxed the cell's atoms again at its volume, to 0.003 eV/Å, and found its force constants by perturbation theory, at 420 eV and Γ. They were interpolated to 4×4×4 wavevectors, with the long-ranged forces of the Born charges. A mode's diffusivity sums its couplings to the others by the heat flux, and we gave that sum's delta function a Gaussian's standard deviation of 0.42 meV, which is four spacings of the lower half of the modes. The modes have Bose–Einstein statistics, and the structure is frozen at every temperature. Anharmonicity, the long free paths of sound waves, any electrons' heat and a film's interfaces are left out.", "known_error": "It usually reads low, and it failed its check on changes. For about 35 chalcogenide glasses and films at room temperature, it gave a median of about 0.75 of the measured value, and 0.6 to 1.15 for eight in ten. Most bulk selenides read about 0.7, as did Ge₂Sb₂Te₅, the best-measured film, while one laboratory's films and two Te-rich glasses mostly read high. It followed the changes among bulk Ge–Ga–Se glasses, but among like tellurides it did worse than assuming none. Other temperatures are unchecked, and many such glasses soften or crystallise below 600 K.", "at_300_k_w_per_m_k": 0.186, "along_x_y_and_z_at_300_k_w_per_m_k": [0.178, 0.162, 0.218], "by_temperature_w_per_m_k": {"100 K": 0.161, "150 K": 0.175, "200 K": 0.181, "250 K": 0.184, "300 K": 0.186, "400 K": 0.188, "500 K": 0.189, "600 K": 0.189}}, "dielectric_response": {"method": "Perturbation theory in r²SCAN+rVV10 by our DFT code, on one shifted k-point, with the ions' part from the harmonic modes at Γ. One soft mode can dominate that part in a cell.", "known_error": "These weren't checked against measurements, and defect levels in a quenched cell's gap can inflate them. In 99 chalcogenide cells the electronic constant was a median 6% above that of a method in VASP, and the static one 9%. In this cell, the program warned that the k-points may be too few for this response.", "electronic_dielectric_constant": 7.97, "static_dielectric_constant": 15.1, "mean_born_charges_e": {"Ga": 2.37, "Ge": 2.25, "Se": -1.67}}, "run_times": ["r²SCAN+rVV10 relaxation, perturbation theory with a field and Allen–Feldman sums in our DFT code (104 atoms): 3,549 s on 16 vCPUs (AMD EPYC)."]}